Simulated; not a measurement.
{"formula": "ScO", "space_group": "P6_3/m", "property": "relaxed structure and formation energy", "method": {"name": "r²SCAN", "program": "dft", "known_error": "On oxides and halides in our tests, it missed measured formation enthalpies by 0.07 eV per atom and volumes by 1% on average. Its competing phases and elements may have used any of our builds. Put on one zero, their energies agreed within 0.13 meV per atom in nine of ten, but about one magnetic run in fifty ended in another state."}, "notes": ["A learned potential took the relaxation's first steps, and DFT finished it. No distortion of lower symmetry was looked for, except any that an order of spins or orbitals brings, so the crystal may be unstable against one.", "The hull is built from a list of measured and predicted phases of these elements, in the same method. Most of those were relaxed by a learned potential and then loosely by DFT, which in a few left the potential's cell as it was.", "In our tests the cohesive energies of 22 transition metals missed by 0.4 eV per atom on average, and a compound carries its elements' errors in proportion.", "The states at the Fermi level are averaged over about 0.1 eV.", "The formation energy is relative to hcp Sc (ferromagnetic in r²SCAN, unlike the real metal; the moments lower that metal by about 40 meV per Sc atom) and O₂ molecules."], "structure": {"cell": {"a": 8.03, "c": 3.519}, "sites": [["Sc", "6h", 0.1262, 0.4406, 0.25], ["O", "6h", 0.0308, 0.6584, 0.25]], "relaxed_in": "r²SCAN", "before_relaxation": {"source": "a calculated one from the Alexandria database", "space_group": "P6_3/m", "cell": {"a": 8.076, "c": 3.549}, "sites": [["Sc", "6h", 0.1252, 0.4399, 0.25], ["O", "6h", 0.0311, 0.6592, 0.25]]}}, "values": {"formation_energy_eV_per_atom": -3.1, "energy_above_hull_meV_per_atom": 115, "cohesive_energy_eV_per_atom": 6.53, "band_gap_eV": 0.0, "states_at_fermi_level_per_eV_per_atom": 0.15, "unenhanced_sommerfeld_coefficient_mJ_per_K2_per_mol_of_atoms": 0.34, "density_g_per_cm3": 3.09, "volume_Å3_per_atom": 16.38, "magnetic_order": "none", "dimensions_of_bonding": 3, "is_polar": false, "nearest_neighbours_Å": {"Sc–O": 2.06}, "neighbours": {"Sc": "4 O (1 at 2.06, 2 at 2.08 and 1 at 2.23 Å) and 2 Sc at 3.02 Å [ScO₄, with angles of 85, 109, 116 and 151°]", "O": "4 Sc (1 at 2.06, 2 at 2.08 and 1 at 2.23 Å)"}, "lowest_mixture_of_other_formulas": [{"formula": "Sc2O3", "space_group": "Ia-3", "share_of_atoms": 0.833, "formation_energy_eV_per_atom": -3.857, "structure_is_from": "the Materials Project"}, {"formula": "Sc", "share_of_atoms": 0.167}], "energy_above_that_mixture_meV_per_atom": 115}, "notes_on_the_results": {"notes": ["Through its 4 O, Sc shares edges with 2 Sc, and corners with 8 Sc (Sc–O–Sc 89 to 122°).", "Another structure of this formula, one from the Materials Project in space group Fm-3m, lies 17 meV per atom below the crystal. That structure has a formation energy of −3.116 eV per atom and 11.0 Å³ per atom, and is listed with 2 atoms in its primitive cell. On its own mesh of k-points, that structure's gap is zero in r²SCAN. The Materials Project or the COD lists a sample in that space group.", "No lower state came from starting with parallel spins.", "Its electrons could fill whole bands, but these overlap the next by at least 1.12 eV."]}, "run_times": {"relaxation_and_ground_state": ["The learned potential PET-MAD, first guess at the structure, which DFT may not use (12 atoms): 17 s on 4 vCPUs (Intel Xeon).", "r²SCAN single point, 5 runs (12 atoms): from 6 s (128 k-points, light settings) to 18 s (504 k-points) on 4 vCPUs (Intel Xeon), summing to 56 s.", "r²SCAN relaxation (12 atoms, 275 k-points, 5 steps): 10 s on 16 vCPUs (Intel Xeon).", "r²SCAN single point with band energies (12 atoms, 275 k-points, bands at 144 k-points): 15 s on 16 vCPUs (Intel Xeon).", "Together these used 12 vCPU-minutes."]}}